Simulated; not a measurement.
{"material": "amorphous SiO₂/largely crystalline HfO₂ with an oxide layer of 50% Nb and 50% Y", "family": "dipole layers between amorphous silica and largely crystalline hafnia", "design": {"dopant": "Nb", "codopant": "Y", "share": 50}, "added_cations_1e14_per_cm2": {"Nb": 3.63, "Y": 3.63}, "method": "Learned potentials made this structure. NEP89 quenched the two films, and PET-MAD relaxed them, and then, with every mass set to 25 u, melted the middle of the stack at 5000 K, held it at 3200 K for 4.5 ps, cooled it to 1400 K in 9 ps and then to 100 K, and relaxed it. r²SCAN at 500 eV (PAW, Γ point, dipole correction) then relaxed it for up to 12 steps, towards 0.12 eV/Å. Atoms tagged 0 stayed where the potentials put them, and those tagged 2 moved as one body. The undoped stacks' and crystalline oxides' values were calculated beforehand in the DFT code, with the same PAW files. A threshold shift is the vacuum step of a blank, which is the same stack with a layer of HfO₂, less this stack's.", "check_against_measurements": "This method missed its check: for six elements, differences between mean shifts were 0.32 V off, where 0.25 was allowed and predicting no change gives 0.44. That supports a large change's direction, and not its size. The other quantities are unchecked. No measured shift was compared for Nb. Measured with Y alone, in other stacks: −0.14 V for 0.1 nm of its oxide, and −0.22 V for 0.7 nm (Zheng et al., IEEE Transactions on Electron Devices, 2022).", "limits": "There is no silicon channel, gate metal or fixed charge, and the layer was put at the interface by hand. The potentials have no explicit long-range electrostatics. PET-MAD's energies favour large dipoles more than r²SCAN's do, so it probably exaggerates differences between layers. The slab's free faces can set its gap. The melt's height is fixed by an assumed volume for each oxide, which the added thickness mostly repeats.", "note": "This is one small glass. Its step scatters from glass to glass by 0.6 to 1.2 V, depending on the layer, so only the mean of many is a prediction. A state's shares are as the DFT code divides it among the atoms, and another division would give other shares.", "zero_of_the_shifts": "The blank only adds HfO₂ to HfO₂, which should shift nothing, yet its vacuum step lies 0.26 ± 0.05 V from that of the stack with no layer, for an unknown cause. So the zero of these shifts is unsure by about that much, and those from the blank were mostly more negative than the measured ones. This layer's mean shift is negative from the blank and positive from the stack with no layer, so the calculation doesn't show which way it moves a threshold.", "threshold_shift_of_all_cells_V": {"mean": -0.158, "standard_error": 0.061, "cells": 126, "mean_from_the_stack_with_no_layer": 0.104}, "r2SCAN": {"vacuum_step_hafnia_less_silica_eV": -0.814, "slab_gap_eV": 3.112, "highest_filled_state_shares": {"O": 0.94, "Si": 0.0, "Hf": 0.05, "Y": 0.0, "Nb": 0.0}, "lowest_empty_state_shares": {"O": 0.33, "Si": 0.0, "Hf": 0.03, "Y": 0.02, "Nb": 0.62}, "threshold_shift_V": -0.332, "largest_force_left_eV_per_angstrom": 0.108, "dopants": {"Nb": {"effective_coordination_number": 4.98, "oxygen_bond_angstrom": 1.945, "share_of_its_oxygens_on_Si": 0.18, "share_of_its_oxygens_on_Hf": 0.53}, "Y": {"effective_coordination_number": 5.55, "oxygen_bond_angstrom": 2.263, "share_of_its_oxygens_on_Si": 0.11, "share_of_its_oxygens_on_Hf": 0.68}}, "Si_O_Si_bridges": 45, "oxygens_on_one_Si": 6, "O_O_bonds": 0}, "structure_from_the_learned_potentials": {"cell_angstrom": [10.5, 10.5, 30.0], "elements": "O O O O O O O O O Si O O Si Si O Si Si Si O O O O O O O Si O O O O O Si O O O O O O O O O O Si Si Si O Si O O O Si O O O Si Si O O Si Si Si O Si O Si Si O O Si O Si Si O Hf O O Hf Hf Hf O O Hf Hf O O O O Hf O O O O Hf Hf Hf Hf Hf O O O O Hf Hf O O O Hf O Hf O O O Hf Hf O O Hf O O Hf O Hf O O O Hf Hf O O O O O O Hf O O O O O O O O O O O O Y O O O O O O Nb Nb Y Y Nb O O O O Y Nb O O O O", "tags": "011011101101010001010010001001110010000111001101111111010001000001001111211122121221111211221111112221122222122211212222221212211111221222121111111111111111111111111111", "positions_angstrom": [[2.528, 2.356, 8.003], [2.617, 8.55, 10.87], [8.981, 10.174, 11.033], [9.384, 2.866, 5.73], [2.439, 2.106, 12.538], [0.612, 3.9, 11.864], [7.587, 0.987, 12.806], [5.701, 1.542, 8.388], [4.104, 1.886, 10.483], [1.494, 7.636, 10.177], [9.777, 0.232, 6.0], [1.202, 6.243, 11.007], [1.121, 2.605, 8.777], [9.096, 0.375, 12.468], [4.651, 5.591, 5.46], [5.046, 5.304, 8.615], [5.757, 1.38, 6.776], [9.121, 9.025, 9.899], [10.267, 6.33, 7.816], [7.555, 3.608, 12.636], [6.161, 8.542, 8.118], [0.676, 4.146, 8.62], [5.608, 7.282, 15.398], [8.3, 8.687, 6.448], [2.06, 7.514, 8.601], [2.782, 2.344, 6.384], [3.849, 10.433, 12.307], [6.246, 7.569, 5.675], [6.214, 5.723, 7.583], [7.764, 8.083, 9.987], [10.497, 8.254, 10.248], [10.429, 5.294, 11.415], [2.756, 3.814, 5.696], [6.211, 10.37, 6.301], [6.703, 2.127, 10.677], [10.495, 1.789, 7.936], [9.468, 9.701, 8.454], [2.093, 6.323, 6.291], [4.251, 1.66, 6.162], [5.288, 8.895, 10.683], [1.172, 1.976, 10.243], [7.042, 5.847, 13.673], [6.706, 8.83, 6.621], [8.045, 3.649, 6.317], [3.993, 8.879, 11.695], [5.191, 2.182, 12.834], [3.29, 5.213, 6.279], [5.282, 0.507, 18.641], [10.306, 1.465, 12.445], [5.256, 6.575, 9.653], [3.885, 1.534, 12.052], [5.377, 3.98, 9.462], [6.936, 8.652, 13.75], [9.427, 5.62, 12.649], [1.117, 7.121, 7.33], [6.735, 2.287, 12.278], [1.428, 1.684, 5.736], [7.371, 4.934, 5.488], [9.78, 4.975, 8.582], [1.005, 2.355, 11.802], [6.162, 5.963, 5.978], [6.855, 2.518, 6.34], [9.676, 9.382, 6.884], [8.59, 4.231, 7.757], [10.389, 1.69, 6.304], [6.135, 7.984, 9.634], [3.717, 4.89, 7.809], [0.492, 8.458, 6.638], [6.983, 7.224, 14.498], [9.409, 5.203, 10.131], [5.439, 2.394, 9.707], [8.276, 4.796, 13.484], [3.584, 9.123, 24.54], [3.562, 4.308, 19.396], [10.35, 8.174, 16.895], [2.14, 0.516, 18.563], [1.834, 2.722, 24.109], [1.835, 7.972, 24.107], [8.97, 2.703, 16.203], [7.086, 6.682, 24.476], [3.59, 8.153, 20.49], [3.584, 5.308, 23.009], [5.335, 7.971, 24.108], [8.899, 5.358, 18.834], [7.409, 3.332, 17.338], [2.038, 3.086, 18.828], [7.006, 5.574, 20.765], [0.088, 0.058, 23.008], [7.188, 8.119, 20.712], [7.63, 9.553, 16.464], [0.082, 3.873, 24.533], [5.333, 9.438, 22.72], [1.812, 1.589, 20.367], [6.896, 4.493, 18.902], [5.454, 7.078, 20.517], [1.753, 7.088, 20.463], [1.744, 1.694, 16.913], [5.482, 8.269, 18.788], [0.085, 6.684, 24.476], [3.586, 1.433, 24.482], [1.835, 4.187, 22.718], [5.41, 1.739, 20.365], [3.638, 9.562, 18.98], [8.837, 9.442, 22.716], [1.837, 1.46, 22.528], [8.838, 6.713, 22.522], [8.834, 2.72, 24.102], [0.086, 9.125, 24.533], [8.895, 1.602, 20.387], [7.082, 3.871, 24.529], [5.331, 1.459, 22.522], [7.086, 1.432, 24.473], [8.898, 6.931, 20.454], [0.306, 4.389, 18.929], [5.334, 6.71, 22.524], [10.454, 2.884, 20.209], [5.333, 2.721, 24.103], [8.834, 4.19, 22.714], [8.84, 1.462, 22.52], [0.084, 5.307, 23.007], [1.837, 6.709, 22.524], [7.085, 0.055, 23.007], [0.15, 0.456, 20.894], [3.585, 3.874, 24.535], [8.912, 4.129, 14.813], [7.084, 5.307, 23.007], [3.585, 0.056, 23.013], [0.125, 5.527, 20.837], [8.378, 7.143, 15.376], [3.47, 2.459, 16.444], [0.044, 8.036, 20.529], [3.582, 0.296, 20.741], [1.838, 9.436, 22.716], [8.836, 7.974, 24.104], [7.029, 0.398, 20.855], [3.584, 6.682, 24.479], [0.085, 1.432, 24.479], [5.332, 4.188, 22.713], [3.445, 6.171, 16.88], [7.085, 9.123, 24.533], [3.635, 2.829, 20.756], [8.625, 0.848, 18.64], [5.178, 3.212, 18.74], [5.106, 5.742, 18.896], [1.863, 7.882, 15.366], [5.374, 0.113, 15.213], [7.305, 9.676, 18.933], [0.096, 3.205, 17.307], [8.591, 7.899, 18.617], [0.166, 5.791, 17.074], [2.163, 0.11, 15.636], [4.061, 8.734, 16.988], [4.069, 8.033, 13.023], [5.073, 7.065, 17.221], [7.18, 10.26, 14.886], [3.716, 9.175, 14.834], [0.224, 9.665, 15.39], [8.935, 6.798, 17.163], [1.918, 5.671, 18.938], [10.333, 1.189, 15.963], [9.245, 9.989, 13.807], [3.584, 5.592, 20.944], [5.49, 1.927, 16.792], [1.633, 7.105, 17.029], [6.961, 6.202, 17.375], [7.447, 1.604, 15.406], [7.213, 2.909, 20.232], [2.014, 8.2, 18.525]]}, "structure_after_r2SCAN": {"cell_angstrom": [10.5, 10.5, 30.0], "elements": "O O O O O O O O O Si O O Si Si O Si Si Si O O O O O O O Si O O O O O Si O O O O O O O O O O Si Si Si O Si O O O Si O O O Si Si O O Si Si Si O Si O Si Si O O Si O Si Si O Hf O O Hf Hf Hf O O Hf Hf O O O O Hf O O O O Hf Hf Hf Hf Hf O O O O Hf Hf O O O Hf O Hf O O O Hf Hf O O Hf O O Hf O Hf O O O Hf Hf O O O O O O Hf O O O O O O O O O O O O Y O O O O O O Nb Nb Y Y Nb O O O O Y Nb O O O O", "tags": "011011101101010001010010001001110010000111001101111111010001000001001111211122121221111211221111112221122222122211212222221212211111221222121111111111111111111111111111", "positions_angstrom": [[2.528, 2.356, 8.003], [2.616, 8.603, 10.892], [9.078, 10.189, 11.049], [9.384, 2.866, 5.73], [2.559, 2.187, 12.519], [0.687, 3.93, 11.851], [7.739, 1.076, 12.789], [5.701, 1.542, 8.388], [4.209, 1.887, 10.493], [1.525, 7.663, 10.173], [9.777, 0.232, 6.0], [1.277, 6.253, 10.97], [1.121, 2.605, 8.777], [9.225, 0.422, 12.469], [4.651, 5.591, 5.46], [5.046, 5.304, 8.615], [5.757, 1.38, 6.776], [9.144, 9.037, 9.911], [10.267, 6.33, 7.816], [7.664, 3.69, 12.646], [6.161, 8.542, 8.118], [0.676, 4.146, 8.62], [5.836, 7.401, 15.409], [8.3, 8.687, 6.448], [2.06, 7.514, 8.601], [2.782, 2.344, 6.384], [3.912, 10.478, 12.321], [6.246, 7.569, 5.675], [6.214, 5.723, 7.583], [7.769, 8.124, 10.003], [10.511, 8.237, 10.231], [10.507, 5.319, 11.393], [2.756, 3.814, 5.696], [6.211, 10.37, 6.301], [6.815, 2.207, 10.655], [10.495, 1.789, 7.936], [9.468, 9.701, 8.454], [2.093, 6.323, 6.291], [4.251, 1.66, 6.162], [5.278, 8.932, 10.649], [1.235, 1.988, 10.24], [7.209, 5.954, 13.696], [6.706, 8.83, 6.621], [8.045, 3.649, 6.317], [4.017, 8.919, 11.699], [5.324, 2.214, 12.818], [3.29, 5.213, 6.279], [5.582, 0.652, 18.638], [10.448, 1.489, 12.442], [5.264, 6.584, 9.649], [3.999, 1.575, 12.062], [5.409, 3.99, 9.448], [7.118, 8.77, 13.755], [9.549, 5.701, 12.632], [1.117, 7.121, 7.33], [6.868, 2.358, 12.262], [1.428, 1.684, 5.736], [7.371, 4.934, 5.488], [9.78, 4.975, 8.582], [1.117, 2.397, 11.793], [6.162, 5.963, 5.978], [6.855, 2.518, 6.34], [9.676, 9.382, 6.884], [8.59, 4.231, 7.757], [10.389, 1.69, 6.304], [6.141, 8.0, 9.637], [3.717, 4.89, 7.809], [0.492, 8.458, 6.638], [7.205, 7.345, 14.508], [9.445, 5.2, 10.14], [5.518, 2.414, 9.706], [8.413, 4.881, 13.483], [3.89, 9.295, 24.541], [3.843, 4.455, 19.404], [10.607, 8.304, 16.884], [2.431, 0.665, 18.563], [2.141, 2.894, 24.11], [2.141, 8.143, 24.108], [9.237, 2.814, 16.2], [7.392, 6.854, 24.477], [3.88, 8.304, 20.478], [3.89, 5.479, 23.01], [5.641, 8.142, 24.109], [9.184, 5.498, 18.824], [7.705, 3.451, 17.351], [2.307, 3.238, 18.846], [7.304, 5.728, 20.758], [0.394, 0.23, 23.01], [7.486, 8.272, 20.71], [7.823, 9.647, 16.492], [0.388, 4.045, 24.534], [5.639, 9.61, 22.721], [2.101, 1.741, 20.367], [7.19, 4.634, 18.905], [5.754, 7.235, 20.518], [2.038, 7.237, 20.466], [1.995, 1.819, 16.905], [5.77, 8.414, 18.785], [0.392, 6.855, 24.477], [3.892, 1.605, 24.483], [2.141, 4.358, 22.719], [5.705, 1.885, 20.364], [3.918, 9.709, 18.977], [9.143, 9.613, 22.717], [2.143, 1.632, 22.529], [9.144, 6.884, 22.523], [9.141, 2.892, 24.103], [0.392, 9.297, 24.534], [9.188, 1.735, 20.386], [7.388, 4.043, 24.53], [5.637, 1.63, 22.523], [7.392, 1.603, 24.474], [9.19, 7.084, 20.451], [0.587, 4.533, 18.925], [5.641, 6.881, 22.525], [10.722, 3.033, 20.2], [5.639, 2.893, 24.104], [9.14, 4.362, 22.716], [9.146, 1.634, 22.521], [0.39, 5.478, 23.008], [2.143, 6.88, 22.525], [7.391, 0.227, 23.008], [0.461, 0.616, 20.893], [3.891, 4.046, 24.536], [9.092, 4.236, 14.797], [7.39, 5.479, 23.008], [3.891, 0.228, 23.014], [0.424, 5.684, 20.828], [8.618, 7.272, 15.356], [3.729, 2.563, 16.479], [0.33, 8.189, 20.522], [3.886, 0.453, 20.736], [2.144, 9.607, 22.717], [9.142, 8.145, 24.105], [7.328, 0.554, 20.849], [3.89, 6.854, 24.48], [0.391, 1.604, 24.48], [5.638, 4.36, 22.714], [3.723, 6.282, 16.905], [7.391, 9.295, 24.534], [3.935, 2.986, 20.761], [8.946, 0.967, 18.632], [5.466, 3.356, 18.749], [5.393, 5.885, 18.908], [2.13, 8.001, 15.38], [5.588, 0.265, 15.226], [7.583, 9.822, 18.924], [0.356, 3.334, 17.297], [8.853, 8.023, 18.597], [0.445, 5.931, 17.059], [2.41, 0.225, 15.636], [4.313, 8.861, 16.994], [4.145, 8.079, 13.02], [5.334, 7.187, 17.243], [7.387, 10.367, 14.917], [3.96, 9.284, 14.841], [0.474, 9.777, 15.356], [9.195, 6.925, 17.151], [2.198, 5.826, 18.932], [10.586, 1.302, 15.922], [9.408, 10.066, 13.819], [3.876, 5.749, 20.942], [5.765, 2.083, 16.808], [1.907, 7.246, 17.045], [7.224, 6.319, 17.362], [7.716, 1.7, 15.414], [7.516, 3.051, 20.215], [2.272, 8.357, 18.527]]}, "run_times": ["melt and quench of 2 cells with the learned potential PET-MAD, 64 runs (168 atoms): 2,430 to 6,181 s each on 4 vCPUs (AMD EPYC, Intel Xeon).", "r²SCAN relaxation, 128 runs (168 atoms): 105 to 1,023 s each on 16 vCPUs (AMD EPYC, Intel Xeon).", "HSE06 single point, 4 runs (168 atoms): 433 to 1,474 s each on 16 vCPUs (AMD EPYC, Intel Xeon)."]}